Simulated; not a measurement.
{"formula": "Sr2Pt3Zn4Sn", "space_group": "P-4m2", "property": "Bader charges", "method": {"name": "r²SCAN, with Bader's analysis of the density", "program": "our DFT code", "known_error": "In our tests on over 100 crystals, our DFT code's and VASP's mean charges of an element differed by 0.01 e in the median, and by about 0.3 e at most, in perchlorates, where our DFT code's match a calculation with all the electrons."}, "notes": ["Sites are numbered by element in the order of the structure's list, and are given only where an element's atoms differ by 0.05 e or more.", "A Bader charge is not an oxidation state: in a salt it's usually smaller, and in an alloy it also counts how the atoms share the space.", "Our own script averages the atoms' charges, and gives any maximum of the density on a bond between two like atoms of a non-metal or metalloid to those atoms.", "Electrons between the atoms, as in an electride, count as an atom's unless the density has a maximum there.", "The values leave out spin–orbit coupling."], "structure": {"cell": {"a": 4.252, "c": 11.214}, "sites": [["Sr", "2g", 0, 0.5, 0.2602], ["Pt", "1a", 0, 0, 0], ["Pt", "2g", 0, 0.5, 0.6279], ["Zn", "1c", 0.5, 0.5, 0.5], ["Zn", "1d", 0, 0, 0.5], ["Zn", "2g", 0, 0.5, 0.8532], ["Sn", "1b", 0.5, 0.5, 0]], "relaxed_in": "r²SCAN", "starting_structure": "a calculated one from the Alexandria database"}, "values": {"mean_charges_e": {"Sr": 1.42, "Pt": -1.26, "Zn": 0.23, "Sn": 0.03}, "charges_of_unlike_sites_e": {"Pt1": -1.12, "Pt2": -1.33, "Zn1": 0.36, "Zn2": 0.36, "Zn3": 0.09}, "mean_basin_volumes_Å3": {"Sr": 18.2, "Pt": 27.1, "Zn": 15.3, "Sn": 23.6}}, "ground_state": {"method": "r²SCAN", "program": "our DFT code", "energy_above_hull_meV_per_atom": 59, "magnetic_order": "none"}, "run_times": {"this_property": ["Our DFT code, r²SCAN single point with Bader charges (10 atoms, 432 k-points): 44 s on 4 vCPUs (AMD EPYC)."]}}